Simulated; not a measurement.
{"formula": "NaSCN", "space_group": "Pnma", "property": "phonon spectrum", "method": {"name": "harmonic phonons by finite displacements in r²SCAN", "program": "The DFT code for the forces and phonopy 4.13 for the interpolation, with our own scripts for the force constants and sums", "known_error": "In our tests of r²SCAN on insulators without moments, the highest optical frequency at Γ, without any longitudinal shift, was typically 1.3% from the measured one (91 crystals) and the entropy at 298 K 1.2% (62), with nine in ten within about 6 and 4%, but one soft polar mode was 30% too low."}, "notes": ["The force constants are from frozen waves at 10 distinct wavevectors, on a superlattice that is at least 13 Å across.", "The LO–TO splitting is from Born charges and ε∞ found by perturbation theory with r²SCAN.", "The optical frequencies at Γ are without the shift of the longitudinal modes.", "The sums over the modes are given whether or not the crystal survives to each temperature, and leave out anharmonicity and thermal expansion.", "An instability between the calculated wavevectors could be missed, as could a weak one to a uniform strain.", "The Debye temperature is that of a Debye spectrum with the same mean frequency, and can lie far from the usual one, which rests on the sound waves.", "The dispersion's lines are in the reciprocal axes of the conventional cell, and run from Γ up to the wave that doubles the primitive cell. A point with * is interpolated, which is least sure for the lowest branches, and can make a real mode imaginary. At ζ = 0 the longitudinal modes have their shift for that direction.", "Wavevectors q are in the reciprocal axes of the conventional cell.", "The remaining notes are on the crystal's structure and ground state.", "The gap in r²SCAN is typically 20 to 30% too narrow, by our tests."], "caution": "Some of these results are doubtful; see the notes after them.", "values": {"has_imaginary_modes": null, "highest_frequency_cm-1": 2139, "optical_frequencies_at_gamma_cm-1": [39, 53, 57, 59, 67, 83, 98, 104, 107, 119, 122, 126, 131, 135, 145, 146, 161, 165, 166, 168, 169, 171, 173, 175, 179, 200, 207, 221, 239, 490, 492, 492, 494, 498, 498, 499, 502, 802, 802, 805, 805, 2101, 2107, 2112, 2112], "highest_longitudinal_frequency_at_gamma_cm-1": 2139, "frequencies_at_zone_boundary_cm-1": {"q = (0, 0, 1/2)": [19, 19, 67, 67, 70, 70, 86, 86, 93, 93, 99, 99, 117, 117, 123, 123, 133, 133, 143, 143, 175, 175, 179, 179, 192, 192, 200, 200, 212, 212, 215, 215, 492, 492, 493, 493, 493, 493, 499, 499, 804, 804, 804, 804, 2109, 2109, 2134, 2134], "q = (1/2, 0, 1/2)": [20, 20, 64, 64, 67, 67, 93, 93, 93, 93, 100, 100, 117, 117, 119, 119, 137, 137, 139, 139, 175, 175, 179, 179, 192, 192, 202, 202, 209, 209, 216, 216, 492, 492, 492, 492, 493, 493, 499, 499, 804, 804, 805, 805, 2109, 2109, 2134, 2134], "q = (1/2, 0, 0)": [24, 24, 29, 29, 57, 57, 59, 59, 82, 82, 102, 102, 127, 127, 129, 129, 139, 139, 157, 157, 166, 166, 170, 170, 172, 172, 174, 174, 214, 214, 242, 242, 490, 490, 493, 493, 498, 498, 502, 502, 802, 802, 805, 805, 2104, 2104, 2121, 2121], "q = (0, 1/2, 1/2)": [68, 68, 73, 73, 86, 86, 96, 96, 104, 104, 111, 111, 133, 133, 144, 144, 155, 155, 157, 157, 169, 169, 171, 171, 181, 181, 182, 182, 204, 204, 209, 209, 493, 493, 494, 494, 500, 500, 501, 501, 801, 801, 801, 801, 2098, 2098, 2099, 2099], "q = (1/2, 1/2, 1/2)": [75, 75, 75, 75, 85, 85, 85, 85, 110, 110, 110, 110, 137, 137, 137, 137, 159, 159, 159, 159, 170, 170, 170, 170, 181, 181, 181, 181, 207, 207, 207, 207, 494, 494, 494, 494, 501, 501, 501, 501, 801, 801, 801, 801, 2098, 2098, 2098, 2098], "q = (0, 1/2, 0)": [75, 75, 81, 81, 90, 90, 93, 93, 106, 106, 106, 106, 119, 119, 130, 130, 146, 146, 146, 146, 174, 174, 179, 179, 197, 197, 201, 201, 205, 205, 216, 216, 494, 494, 496, 496, 500, 500, 502, 502, 801, 801, 801, 801, 2089, 2089, 2090, 2090], "q = (1/2, 1/2, 0)": [76, 76, 76, 76, 92, 92, 92, 92, 106, 106, 106, 106, 132, 132, 132, 132, 140, 140, 140, 140, 176, 176, 176, 176, 200, 200, 200, 200, 211, 211, 211, 211, 495, 495, 495, 495, 501, 501, 501, 501, 801, 801, 801, 801, 2089, 2089, 2089, 2089]}, "dispersion_cm-1": {"(ζ, 0, 0)": {"ζ = 0": [0, 0, 0, 39, 53, 57, 59, 67, 83, 98, 104, 107, 119, 122, 126, 131, 135, 145, 146, 163, 165, 166, 168, 169, 171, 173, 175, 180, 207, 221, 239, 244, 490, 492, 492, 494, 498, 498, 502, 503, 802, 802, 805, 805, 2101, 2112, 2112, 2124], "ζ = 1/4*": [13, 16, 25, 34, 50, 55, 59, 73, 77, 92, 99, 105, 123, 127, 129, 131, 133, 144, 150, 162, 166, 166, 169, 169, 170, 173, 175, 177, 209, 218, 240, 244, 490, 491, 493, 494, 498, 498, 502, 502, 802, 802, 805, 805, 2102, 2108, 2117, 2123], "ζ = 1/2": [24, 24, 29, 29, 57, 57, 59, 59, 82, 82, 102, 102, 127, 127, 129, 129, 139, 139, 157, 157, 166, 166, 170, 170, 172, 172, 174, 174, 214, 214, 242, 242, 490, 490, 493, 493, 498, 498, 502, 502, 802, 802, 805, 805, 2104, 2104, 2121, 2121]}, "(0, ζ, 0)": {"ζ = 0": [0, 0, 0, 39, 53, 57, 59, 67, 83, 98, 104, 107, 119, 122, 126, 131, 135, 145, 146, 161, 165, 166, 168, 171, 173, 175, 179, 200, 207, 221, 224, 239, 490, 492, 493, 494, 498, 498, 499, 502, 802, 802, 805, 805, 2101, 2107, 2112, 2112], "ζ = 1/4*": [42, 42, 58, 73, 73, 74, 76, 87, 100, 105, 106, 112, 116, 122, 130, 132, 146, 146, 146, 152, 163, 164, 167, 171, 186, 188, 194, 201, 204, 219, 219, 227, 493, 494, 495, 496, 497, 500, 500, 500, 801, 801, 803, 804, 2095, 2097, 2099, 2101], "ζ = 1/2": [75, 75, 81, 81, 90, 90, 93, 93, 106, 106, 106, 106, 119, 119, 130, 130, 146, 146, 146, 146, 174, 174, 179, 179, 197, 197, 201, 201, 205, 205, 216, 216, 494, 494, 496, 496, 500, 500, 502, 502, 801, 801, 801, 801, 2089, 2089, 2090, 2090]}, "(0, 0, ζ)": {"ζ = 0": [0, 0, 0, 39, 53, 57, 59, 67, 83, 98, 104, 107, 119, 122, 126, 131, 135, 145, 146, 161, 165, 166, 169, 171, 173, 175, 179, 200, 207, 221, 230, 240, 490, 492, 492, 494, 498, 499, 500, 502, 802, 803, 805, 805, 2101, 2107, 2112, 2139], "ζ = 1/4*": [21, 24, 37, 49, 60, 63, 66, 78, 95, 97, 99, 110, 117, 119, 123, 123, 124, 137, 149, 156, 172, 173, 177, 177, 182, 183, 188, 203, 207, 218, 221, 227, 491, 492, 492, 494, 495, 496, 500, 501, 803, 803, 805, 805, 2105, 2106, 2124, 2137], "ζ = 1/2": [19, 19, 67, 67, 70, 70, 86, 86, 93, 93, 99, 99, 117, 117, 123, 123, 133, 133, 143, 143, 175, 175, 179, 179, 192, 192, 200, 200, 212, 212, 215, 215, 492, 492, 493, 493, 493, 493, 499, 499, 804, 804, 804, 804, 2109, 2109, 2134, 2134]}}, "density_of_states": {"bin_width_cm-1": 200, "percent_of_modes": [58, 9, 17, 0, 8, 0, 0, 0, 0, 0, 8]}, "mean_frequency_cm-1": 416, "mean_frequency_by_element_cm-1": {"Na": 156, "C": 748, "N": 534, "S": 226}, "debye_temperature_of_the_mean_frequency_K": 798, "widest_gap_cm-1": 1283, "branch_groups": [{"branches": 32, "range_cm-1": [0, 244], "kinetic_energy_percent": {"Na": 37, "S": 31, "N": 22}}, {"branches": 8, "range_cm-1": [490, 503], "kinetic_energy_percent": {"C": 71, "N": 23}}, {"branches": 4, "range_cm-1": [800, 806], "kinetic_energy_percent": {"S": 42, "N": 38, "C": 19}}, {"branches": 4, "range_cm-1": [2089, 2139], "kinetic_energy_percent": {"C": 61, "N": 39}}], "zero_point_energy_meV_per_atom": 77.3, "vibrational_free_energy_meV_per_atom": {"50 K": 77, "100 K": 73, "200 K": 58, "298 K": 34, "600 K": -76, "1000 K": -274}, "vibrational_entropy_J_per_K_mol_atoms": {"50 K": 3.2, "100 K": 9.6, "200 K": 19.8, "298 K": 27.1, "600 K": 41.6, "1000 K": 53.2}, "isochoric_heat_capacity_J_per_K_mol_atoms": {"50 K": 6.2, "100 K": 12.2, "200 K": 17.0, "298 K": 19.3, "600 K": 22.0, "1000 K": 23.4}, "isochoric_specific_heat_at_298_K_J_per_g_K": 0.952, "mean_on_site_force_constant_N_per_m": {"Na": 37, "C": 752, "N": 581, "S": 222}, "rms_displacement_along_one_axis_at_298_K_Å": null, "rms_displacement_along_one_axis_at_0_K_Å": null, "rms_displacement_by_axis_at_298_K_Å": null}, "measured": ["Measured: standard entropy 113 J/(mol K) (rhombic, 298 K)."], "structure": {"cell": {"a": 13.343, "b": 4.019, "c": 5.614}, "sites": [["Na", "4c", 0.1047, 0.25, 0.0597], ["C", "4c", 0.3844, 0.25, 0.1244], ["N", "4c", 0.4338, 0.25, 0.2985], ["S", "4c", 0.3145, 0.25, 0.8867]], "relaxed_in": "r²SCAN", "starting_structure": "a measured one from the Crystallography Open Database"}, "ground_state": {"method": "r²SCAN", "program": "dft", "energy_above_hull_meV_per_atom": 60, "magnetic_order": "none"}, "notes_on_the_results": {"notes": ["The zone's boundary is listed only where a wave doubles the cell. The softest mode there has 40% of its kinetic energy on S, 34% on Na and 25% on N, and moves the atoms mostly along b. N moves furthest.", "A mode at Γ or on the zone's boundary is too soft, beside the calculation's noise, to be sure of its frequency or that it's real, so the displacements are unsettled and may be far off, and the sums at 50 to 200 K are less sure than the rest.", "The remaining notes are on the crystal's structure and ground state.", "Learned potentials relaxed some other structures of this formula and put them higher, and DFT didn't calculate them, so one may still be lower."]}, "run_times": {"this_property": ["r²SCAN single point, 17 runs (16 atoms, 48 k-points): 12 to 21 s each on 4 vCPUs (AMD EPYC), summing to 4.9 min.", "r²SCAN single point, 72 runs: from 8 s (32 atoms, 24 k-points) to 24 s (64 atoms, 12 k-points) on 16 vCPUs (AMD EPYC), summing to 17 min.", "r²SCAN DFPT permittivity and Born charges with their ground state (16 atoms, 32 k-points, further k-points of its own for the field's response): 24 s on 4 vCPUs (Intel Xeon 6975P-C).", "phonopy, phonon spectrum and thermal properties from given force constants (16 atoms): 3 s on 4 vCPUs (AMD EPYC).", "phonopy, phonon density of states from given force constants (16 atoms): 2 s on 4 vCPUs (AMD EPYC).", "phonopy, phonon dispersion from given force constants (16 atoms): 2 s on 4 vCPUs (AMD EPYC).", "Together these used 4.9 vCPU-hours."]}}